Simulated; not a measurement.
{"material": "amorphous Si₈₀Al₂₀ oxynitride with 48% N", "nominal_atomic_percent": {"Al": 7.9, "N": 29.04, "O": 31.46, "Si": 31.59}, "how_its_cells_were_made": "The learned potential PET-MAD-S 1.6 cooled 6 melts of about 102 atoms (starting temperature 3800 to 4300 K) at 83 to 94 K/ps, with its pressure corrected to DFT's, to 45% of their starting temperature, and then to 300 K in a few ps. VASP, in r²SCAN+rVV10 without spin, then relaxed each glass's atoms and volume at 0 K. Springs kept the hot anions from pairing. So fast a quench leaves more disorder than a real glass has, and the composition may really crystallise or unmix.", "cells": 6, "density": {"method": "The volume that VASP's r²SCAN+rVV10 gave after the learned potential's quench.", "known_error": "It was 4% from the measured density (root mean square) in 45 oxide glasses and dense films.", "g_per_cm3": 2.85}, "thermal_conductivity": {"method": "Calculated by the harmonic theory of Allen and Feldman, in r²SCAN+rVV10 without spin, by our plane-wave PAW DFT code. That relaxed each cell's atoms again at its volume, to 0.003 eV/Å, and found its force constants by perturbation theory, at 500 eV and Γ. They were interpolated to 4×4×4 wavevectors, with the long-ranged forces of the Born charges. A mode's diffusivity sums its couplings to the others by the heat flux, and we gave that sum's delta function a Gaussian's standard deviation of 1.6 to 1.7 meV, which is four spacings of the lower half of the modes. The modes have Bose–Einstein statistics, and the structure is frozen at every temperature. Anharmonicity, the long free paths of sound waves, any electrons' heat and a film's interfaces are left out.", "known_error": "It usually reads low, and it failed its check on films. For about 55 bulk oxide glasses at room temperature, it gave a median 0.8 of the measured value, and 0.65 to 1.1 for eight in ten. About a quarter of those were measured as diffusivities, which we multiplied by our own heat capacities. For 19 oxide and nitride films the median was 0.8 too, but that range was 0.5 to 1.6, and it predicted the changes between one laboratory's films no better than assuming none. In–Zn and In–Ga–Zn oxides read 0.45 to 0.75, and no oxide of Hf or Zr could be checked. Other temperatures are nearly unchecked, and the cold values can be much lower still, as Si₃N₄'s was at 100 K.", "numerical_tests": "In tests on three to fourteen oxide cells each, other k-points, a higher cutoff or HSE06 moved the value at 300 K by under 2%. Twice the atoms moved Al₂O₃'s by 2%, and SiO₂'s by −1 ± 8%. VASP's force constants, with our own sum, agreed within 3% in two cells.", "cautions": ["Some of these results are doubtful; see the notes after them."], "at_300_k_w_per_m_k": 1.18, "its_standard_error_over_the_cells": 0.02, "by_cell_at_300_k_w_per_m_k": {"1": 1.14, "2": 1.2, "3": 1.22, "4": 1.13, "5": 1.22, "6": 1.17}, "thermal_diffusivity_at_300_k_mm2_per_s": 0.577, "by_temperature_w_per_m_k": {"100 K": 0.468, "150 K": 0.728, "200 K": 0.925, "250 K": 1.07, "300 K": 1.18, "400 K": 1.33, "500 K": 1.42, "600 K": 1.48}, "notes_on_the_results": {"cautions": ["In cells 1, 2, 3 and 6, halving or doubling the Gaussian changes the value at 100 K by 11 to 13%."]}}, "minimum_thermal_conductivity": {"method": "Cahill and Pohl's formula, for comparison, with the speeds of sound from Voigt's averages of VASP's r²SCAN+rVV10 elastic constants. For those a learned potential proposed how the ions follow a strain.", "known_error": "For about 75 oxides and nitrides, the value at 300 K was a median 1.0 times the measured one, and 0.7 to 1.6 for eight in ten. Such cells' Young's moduli average about a fifth under the measured ones, so the speeds are probably a tenth low.", "longitudinal_and_transverse_speeds_km_per_s": [8.22, 4.78], "at_300_k_w_per_m_k": 1.4, "at_high_temperature_w_per_m_k": 1.9}, "thermodynamics": {"method": "Our harmonic sums over the same r²SCAN+rVV10 modes of our DFT code, at constant volume.", "known_error": "They weren't checked against measurements. They leave out anharmonicity, expansion, the glass transition and the configurational entropy.", "heat_capacity_j_per_g_k": {"100 K": 0.201, "150 K": 0.357, "200 K": 0.497, "250 K": 0.617, "300 K": 0.719, "400 K": 0.87, "500 K": 0.971, "600 K": 1.04}, "vibrational_entropy_at_300_k_j_per_k_and_mole_of_atoms": 11.7, "zero_point_energy_mev_per_atom": 106.0}, "vibrations": {"method": "Our sums over the same harmonic r²SCAN+rVV10 modes and Allen–Feldman diffusivities of our DFT code, with the cells pooled. A participation ratio is 1 where all atoms share a mode's energy equally.", "known_error": "They weren't checked against measurements. In four cells of various glasses, VASP's wavenumbers agreed within about 5 cm⁻¹ (root mean square). So small a cell describes the lowest band poorly, and overstates a localised mode's participation ratio.", "columns": ["per cent of the modes", "their mean diffusivity in mm²/s", "per cent of the conductivity at 300 K", "their mean participation ratio at Γ", "per cent of the infrared intensity at Γ, by the Born charges of every cell"], "by_wavenumber_per_cm": {"0 to 100": [1.9, 1.593, 9.0, 0.27, 0.2], "100 to 200": [9.4, 0.824, 22.1, 0.46, 0.6], "200 to 300": [12.7, 0.681, 22.9, 0.47, 1.8], "300 to 400": [13.3, 0.608, 19.3, 0.49, 4.2], "400 to 500": [11.9, 0.47, 11.6, 0.47, 7.7], "500 to 600": [8.0, 0.397, 5.5, 0.43, 5.9], "600 to 700": [8.0, 0.345, 3.9, 0.36, 6.9], "700 to 800": [8.4, 0.23, 2.2, 0.3, 13.3], "800 to 900": [7.6, 0.203, 1.4, 0.23, 17.9], "900 to 1000": [6.5, 0.208, 0.9, 0.18, 18.9], "1000 to 1100": [7.0, 0.232, 0.8, 0.17, 15.6], "1100 to 1200": [4.5, 0.244, 0.4, 0.13, 5.9], "1200 to 1300": [0.8, 0.102, 0.0, 0.04, 1.0], "1300 to 1400": [0.1, 0.072, 0.0, 0.02, 0.2]}}, "dielectric_response": {"method": "Perturbation theory in r²SCAN+rVV10 by our DFT code, on a shifted 2×2×2 mesh, with the ions' part from the harmonic modes at Γ. One soft mode can dominate that part in a cell, so these are medians over every cell.", "known_error": "These weren't themselves checked against measurements. In 356 oxide cells both constants were a median 2% above those of a method in VASP, whose static constant erred by about 25% against measured oxides. That one was 1.6 to 1.8 times too high for five of nine films with much La or Zr, and only 0.4 to 0.6 of the four highest measured constants, those of Nb₂O₅, SrTa₂O₆, LaLuO₃ and a bismuth borate.", "electronic_dielectric_constant": 3.18, "static_dielectric_constant": 6.87, "mean_born_charges_e": {"Al": 2.79, "N": -2.22, "O": -1.88, "Si": 3.21}}, "run_times": ["r²SCAN+rVV10 relaxation, perturbation theory with a field and Allen–Feldman sums in our DFT code, 6 runs (96 to 104 atoms): 258 to 459 s each on 16 vCPUs (AMD EPYC)."]}